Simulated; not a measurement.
{"formula": "Al3O3N", "space_group": "R-3m", "property": "point defect", "of": {"defect": "interstitial H"}, "method": {"name": "r²SCAN supercell at one k-point, searched from several starting structures in PBEsol, corrected for its size, and set against HSE06's band edges", "program": "VASP 6.6.1, with our DFT code for the band edges and the permittivity, and pydefect 0.10.1 for the correction", "known_error": "Hydrogen's levels were 0.07 eV from measured ones on average in eight semiconductors, though in wide gaps it came out deep where a shallow state is also seen; formation energies were 0.5 eV off for Schottky and Frenkel pairs, nearly all in halides, and a like calculation of neutral oxygen vacancies was 0.8 eV off."}, "notes": ["Charges from +1 to −1 were calculated, in a supercell of 84 atoms whose images lie 9.8 Å apart. There, at one mean-value k-point, away from Γ, VASP relaxed eleven defect structures with PBEsol, and then, with r²SCAN, the best at each charge that the defect held. A relaxation stops, often at its first step in the second functional, once it is predicted to gain under 4 meV more in the first or 8 meV in the second, and that gain is counted. One that runs out of steps may have up to 50 meV left. The size correction (after Kumagai and Oba) uses a static permittivity of 9.6 to 10.2 by axis.", "Only its likeliest places were calculated, so a lower one may have been missed. Only the nearest neighbours are listed, so longer bonds may be left out. HSE06 often makes so wide a gap too narrow, by a few tenths of an eV or, in the widest, by over 2 eV, so levels may lie further from one edge or both than is given, and one just inside the true gap may be missed. The edges' error also passes into the formation energies of charged states, and of those with a shallow or localised carrier.", "The remaining notes are on the crystal's structure and ground state.", "The gap in r²SCAN is typically 20 to 30% too narrow, by our tests."], "caution": "Some of these results are doubtful; see the notes after them.", "values": {"host_band_gap_eV": 5.85, "stable_charges": [1, -1], "transition_levels": [{"charges": "+1/-1", "above_valence_band_eV": 3.54, "below_conduction_band_eV": 2.31}], "formation_energy_with_fermi_level_at_valence_band_top_eV": {"+1": -1.09, "-1": 5.99}, "formation_energy_with_fermi_level_in_mid_gap_eV": 1.84, "growth_for_these_energies": {"favours_the_defect": "most", "chemical_potentials_from_elements_at_0_K_eV": {"H": -0.71}, "in_equilibrium_with": ["H₂ gas at 1000 K and 1 bar"]}}, "structure": {"cell": {"a": 5.617, "c": 13.954}, "sites": [["Al", "3a", 0, 0, 0], ["Al", "6c", 0, 0, 0.3675], ["Al", "9d", 0.5, 0, 0.5], ["O", "18h", 0.1579, 0.8421, 0.0826], ["N", "6c", 0, 0, 0.2376]], "relaxed_in": "r²SCAN", "starting_structure": "a calculated one from the Materials Project"}, "ground_state": {"method": "r²SCAN", "program": "our DFT code", "energy_above_hull_meV_per_atom": 57, "magnetic_order": "none"}, "notes_on_the_results": {"notes": ["Aligned by the mean electrostatic potential, HSE06's valence-band top lies 0.78 eV below r²SCAN's, and its conduction-band bottom 0.06 eV above r²SCAN's, whose gap is 5.01 eV with the supercell's settings. Unless it is said below, a deep level stays put while those edges move, so its depth changes by that edge's shift.", "The level (+1/−1) takes more than one electron at once (negative U), and there the charge 0 lies 1.47 eV higher.", "At a charge of +1, it has 1 N at 1.02 Å. At a charge of −1, it has 2 Al at 1.67 Å.", "With the Fermi level at the valence-band top, the formation energy is 3.92 eV at a charge of 0. By these runs that charge is never stable.", "H₂ is taken as no richer than at 1000 K and 1 bar, and all else is at 0 K. Steam and hydrogen's other gaseous compounds are counted only as solids at 0 K, so in a crystal that hydrogen reduces easily the true formation energy is higher. With the Fermi level less than 1.09 eV above the valence-band top its energy is below zero, so it would form until it had pushed the Fermi level back.", "Another form of this crystal is 4 meV per atom lower, so this one may be unstable to a distortion that this supercell can't hold."]}, "run_times": {"this_property": ["Our DFT code, r²SCAN single point (14 atoms, 4×4×4 k-mesh): 5 s on 4 vCPUs (AMD EPYC).", "Our DFT code, HSE06 single point (14 atoms, 50 k-points): 9 s on 16 vCPUs (AMD EPYC).", "Our DFT code, r²SCAN single point with band energies (14 atoms, 5×5×5 k-mesh, bands at 4 k-points): 9 s on 4 vCPUs (AMD EPYC).", "Our DFT code, r²SCAN DFPT Γ-point phonons, permittivity and Born charges with their ground state (14 atoms, 4×4×4 k-mesh, further k-points of its own for the field's response): 13 s on 16 vCPUs (AMD EPYC).", "pydefect, finite-size charge corrections, 11 runs: 2 to 8 s each on 4 vCPUs, summing to 52 s.", "Its runs, timed or not, include those on the perfect crystal, and any on an element, but not those behind its hull of competing phases."]}}